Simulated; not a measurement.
{"formula": "Ag5AtF4", "space_group": "C2/m", "property": "optical response and colour of a metal", "method": {"name": "r²SCAN", "program": "dft", "known_error": "In our tests on 21 metals, its reflectance near 633 nm missed the measured one by 4 percentage points in the median, but by 19 to 28 in copper, TiN and AuAl₂, and in an earlier test by 38 in VN."}, "notes": ["The spectrum is that of independent particles, without local fields or spin–orbit coupling. The free electrons' damping isn't calculated, but taken as 0.1 eV. The transitions between bands are smeared by 0.1 eV, and their lifetimes, which would smooth peaks and dips, are left out.", "A reflectance is a flat surface's at normal incidence, and the colour is that of its mirror reflection in daylight. They and ε are means over polarisations. The film is free-standing and has that mean ε, and the sunlight is AM1.5G. The sphere is far smaller than the wavelength, and a value for a range is a mean over photon energy.", "r²SCAN puts the filled d bands of Ag too high, so any transitions from them begin too low, in a true metal by some tenths of an eV.", "The remaining notes are on the crystal's structure and ground state.", "Nearly all the compounds of At from which the hull is built are copies of like elements' compounds, so a missing competing phase is likelier than usual.", "Spin–orbit coupling, left out unless a result names it, is strong in At. In our r²SCAN tests it raised four astatides' formation energies by 0.2 eV per At atom, lowered KAtF₄'s by as much, and narrowed the astatides' gaps by up to 0.9 eV.", "r²SCAN puts Cu's and Ag's filled d levels too high, so such a compound's gap is typically 1 to 2 eV too narrow, and can close."], "caution": "Some of these results are doubtful; see the notes after them.", "structure": {"cell": {"a": 9.85, "b": 4.044, "c": 9.83, "beta": 119.7}, "sites": [["Ag", "2a", 0, 0, 0], ["Ag", "4i", 0.2132, 0, 0.8444], ["Ag", "4i", 0.3571, 0, 0.6305], ["At", "2c", 0, 0, 0.5], ["F", "4i", 0.1729, 0, 0.2498], ["F", "4i", 0.4011, 0, 0.1125]], "relaxed_in": "r²SCAN", "starting_structure": "a guess, made by putting other elements into another crystal's structure, with its cell estimated from like compounds, by learned potentials and a fit to DFT's volumes"}, "values": {"unscreened_plasma_energy_of_free_electrons_eV": null, "polarisation_of_plasmon_and_onset": "none, as they are those of the mean ε", "lowest_plasmon_eV": null, "interband_onset_eV": null, "reflectance_percent": {"450 nm": 24, "550 nm": 21, "633 nm": 21, "650 nm": 21}, "permittivity_at_633_nm": {"ε1": 6.6, "ε2": 1.8}, "interband_ε2": {"0.5 eV": 1.9, "0.75 eV": 1.2, "1 eV": 1.1, "1.25 eV": 1.5, "1.5 eV": 1.4, "2 eV": 1.8, "3 eV": 5.6, "5 eV": 4.2}, "colour_CIELAB": {"L*": 53, "a*": 2, "b*": -6, "C*": 6}, "sunlight_absorbed_by_an_opaque_piece_percent": 79, "daylight_through_a_10_nm_film_percent": 75, "width_of_hyperbolic_range_eV": 0.0, "absorption_of_a_small_sphere_in_water_um2_per_um3": {"400 to 700 nm": 5.8, "700 to 1350 nm": 2.0}, "mean_interband_ε2_from_800_to_2500_nm": 1.4}, "ground_state": {"method": "r²SCAN", "program": "dft", "energy_above_hull_meV_per_atom": 18, "magnetic_order": "none"}, "notes_on_the_results": {"notes": ["In this method it is a semimetal, whose few free carriers depend on how the Fermi level is smeared. Their plasma energy comes out about 0.4 eV (0.6 along b, 0.3 at 8° from a and 0.2 nearly perpendicular to the ab plane), which is too rough to count as a value, and the plasmon gets none either.", "Up to 8 eV, the mean ε₂ of the transitions between bands has local peaks of 6.0 at 3.1 eV and 4.3 at 4.8 eV. It is already over 1 at 0.3 eV, the lowest energy that is looked at, so no onset is given.", "At 633 nm, depending on the polarisation, the reflectance runs from 19 to 22%, a contrast of 3 points.", "The absorption of a small sphere of it in water has no strong, clear peak between 0.5 and 5 eV, but rises to 36 μm² per μm³ by 5 eV. The sphere's plasmon needs ε₁ near −3.5 and a small ε₂."]}, "run_times": {"this_property": ["r²SCAN single point with independent-particle optics (10 atoms, 450 k-points, 51 empty bands, k·p interpolation between the k-points): 18 min on 16 vCPUs (Intel Xeon)."]}}